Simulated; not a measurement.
{"material": "amorphous Tb₀.₆P₀.₄O₁.₉ on Ge₇Sn", "family": "amorphous insulators on silicon, germanium and other cubic channels", "design": {"channel": "Ge7Sn", "host": "Tb", "guest": "P", "share": 0.4, "nitrogen": 0}, "what": "one cell of amorphous Tb₀.₆P₀.₄O₁.₉", "formula": "Tb22O68P14", "method": "Quenched from the melt with the learned potential PET-MAD, which also gave the vibrations, and relaxed with its cell in r²SCAN (our DFT code). The gap with vibrations is from one snapshot, so its difference from the gap at rest is noisy. A gap is at Γ. It passes over one filled level for every 20 anions, and up to as many empty ones that are spread over fewer than ten atoms. The optical permittivity is from r²SCAN in VASP.", "check_against_measurements": {"summary": "This method failed its check, against internal photoemission from one group on 12 channels and photoemission from seven groups on silicon. Between channels, a change in the insulator's conduction edge over the channel's valence edge was 0.68 eV off (root mean square), where 0.5 was allowed and predicting no change gives 0.70. A change of insulator was 0.69 eV off for electrons, against 0.64, and 0.87 for holes, against 0.92. Without silica, both were about twice as far off as predicting no change. Against internal photoemission, the conduction edges of insulators other than silica lay 0.5 eV too low on silicon, on average, and 0.5 eV too high on germanium. Barriers for holes were 0.7 eV too high on average, and Al₂O₃'s and HfO₂'s on silicon 0.9 to 2.3 eV too high. Nine of the alloy channels weren't compared, SiGe among them. The channel's gap, which the barrier for electrons subtracts, is unchecked, as are the density, the permittivity and the bonds.", "properties": {}}, "known_limit": "Where our DFT code holds a lanthanide's 4f shell in the core, it uses pslibrary's PAW files with an added f projector. That projector was set by agreement with VASP, so a repeat in VASP isn't wholly independent.", "caveats": ["The learned potential treated Tb as Y. DFT has Tb with its 4f shell in the core, so the edges leave out any 4f levels.", "By our own rule, a cell is partly crystallised if its cations' strongest Bragg peak is over half a perfect crystal's. Glassy ones have 0.15 to 0.4 of it, and some lie between.", "The hybrid's gaps of these glasses can miss those of real films by about 2 eV either way. Silica's is 9.9 eV against a measured 8.9 (Afanas'ev and Stesmans, 2000)."], "quench_ps": 13.8, "partly_crystallised": false, "density_g_cm3": 5.743, "optical_permittivity_zz": 3.101, "gap_ev": {"r2scan": 4.944, "hse06": 6.014, "dielectric_dependent_pbe0": 7.444, "dielectric_dependent_pbe0_with_vibrations": 7.313}, "cations": {"P": {"anions_around": 4.0, "median_bond_angstrom": 1.538}, "Tb": {"anions_around": 6.955, "median_bond_angstrom": 2.352}}, "largest_force_left_ev_angstrom": 0.054, "structure_from_learned_potential": {"lattice_angstrom": [[11.335, 0.0, 0.0], [0.0, 11.335, 0.0], [0.0, 0.0, 11.335]], "sites_fractional": [["P", 0.3507, 0.2018, 0.4394], ["O", 0.5283, 0.6135, 0.9681], ["O", 0.3111, 0.128, 0.3317], ["P", 0.0077, 0.6971, 0.9147], ["O", 0.2341, 0.5089, 0.2326], ["O", 0.2911, 0.7641, 0.3244], ["O", 0.7874, 0.8439, 0.6402], ["Tb", 0.8273, 0.0637, 0.2879], ["O", 0.2629, 0.2949, 0.4768], ["O", 0.0406, 0.5945, 0.2806], ["O", 0.7369, 0.3156, 0.28], ["O", 0.6865, 0.9615, 0.9231], ["O", 0.8787, 0.6037, 0.5255], ["O", 0.7175, 0.7767, 0.4357], ["Tb", 0.8248, 0.873, 0.0341], ["P", 0.9386, 0.1668, 0.7584], ["Tb", 0.2658, 0.4637, 0.6159], ["O", 0.6563, 0.1746, 0.913], ["P", 0.5282, 0.5513, 0.6457], ["Tb", 0.0587, 0.382, 0.8405], ["O", 0.4877, 0.6878, 0.2552], ["P", 0.6433, 0.0687, 0.996], ["Tb", 0.168, 0.7508, 0.5337], ["O", 0.4664, 0.5015, 0.5355], ["O", 0.1081, 0.1129, 0.1305], ["O", 0.4417, 0.6327, 0.7114], ["O", 0.1582, 0.0626, 0.5164], ["Tb", 0.6606, 0.2641, 0.4721], ["O", 0.3093, 0.9016, 0.557], ["O", 0.7359, 0.5481, 0.8911], ["O", 0.7835, 0.6099, 0.2688], ["O", 0.6781, 0.2236, 0.6591], ["Tb", 0.8391, 0.5336, 0.105], ["P", 0.2651, 0.0248, 0.5896], ["O", 0.0719, 0.826, 0.3708], ["Tb", 0.622, 0.6069, 0.3877], ["O", 0.8174, 0.4667, 0.6787], ["O", 0.2906, 0.6553, 0.0486], ["Tb", 0.1306, 0.0021, 0.3264], ["P", 0.833, 0.4758, 0.5428], ["O", 0.9082, 0.778, 0.8648], ["P", 0.6514, 0.6517, 0.9308], ["Tb", 0.5125, 0.0881, 0.2491], ["Tb", 0.3842, 0.0285, 0.8699], ["Tb", 0.3039, 0.6691, 0.851], ["O", 0.1065, 0.3697, 0.6564], ["Tb", 0.4267, 0.5465, 0.1246], ["O", 0.5136, 0.0491, 0.0353], ["O", 0.7205, 0.7036, 0.038], ["Tb", 0.8082, 0.666, 0.7192], ["Tb", 0.1673, 0.715, 0.1732], ["P", 0.1179, 0.0007, 0.0552], ["Tb", 0.6912, 0.0442, 0.7248], ["O", 0.693, 0.4051, 0.0803], ["O", 0.6499, 0.7368, 0.8257], ["O", 0.2814, 0.4391, 0.824], ["O", 0.5139, 0.9999, 0.7417], ["O", 0.3968, 0.3953, 0.0108], ["O", 0.458, 0.9063, 0.2926], ["O", 0.3693, 0.2328, 0.8592], ["O", 0.0615, 0.8443, 0.6479], ["O", 0.7094, 0.4579, 0.4853], ["O", 0.3659, 0.8392, 0.8151], ["O", 0.5624, 0.4512, 0.7276], ["O", 0.8828, 0.2777, 0.8176], ["O", 0.2045, 0.0089, 0.9541], ["O", 0.2138, 0.6314, 0.6759], ["Tb", 0.8955, 0.7456, 0.3484], ["O", 0.1961, 0.3142, 0.9759], ["O", 0.9988, 0.5785, 0.8515], ["O", 0.3679, 0.1141, 0.55], ["O", 0.837, 0.9531, 0.4543], ["O", 0.1607, 0.9084, 0.146], ["O", 0.5653, 0.4579, 0.2529], ["O", 0.4738, 0.2456, 0.4141], ["O", 0.8674, 0.8876, 0.2158], ["O", 0.9986, 0.1382, 0.3421], ["O", 0.5525, 0.256, 0.167], ["O", 0.0646, 0.166, 0.8059], ["O", 0.6604, 0.1052, 0.3617], ["O", 0.9776, 0.4018, 0.052], ["O", 0.1239, 0.7622, 0.8964], ["P", 0.1356, 0.5073, 0.3283], ["Tb", 0.0531, 0.2573, 0.5019], ["O", 0.9988, 0.9662, 0.0019], ["O", 0.0873, 0.3805, 0.3298], ["O", 0.6282, 0.9494, 0.5495], ["O", 0.4695, 0.7528, 0.4592], ["P", 0.4256, 0.7826, 0.3342], ["O", 0.9295, 0.17, 0.6245], ["Tb", 0.0997, 0.3081, 0.1451], ["P", 0.3189, 0.3419, 0.9163], ["Tb", 0.0692, 0.9444, 0.7965], ["P", 0.639, 0.3549, 0.1949], ["O", 0.9841, 0.6861, 0.0501], ["O", 0.2438, 0.0384, 0.7196], ["O", 0.8816, 0.0492, 0.7979], ["O", 0.6298, 0.6357, 0.6086], ["P", 0.7412, 0.8827, 0.5176], ["O", 0.177, 0.5482, 0.4498], ["O", 0.9047, 0.3777, 0.4896], ["Tb", 0.6969, 0.3478, 0.8115], ["Tb", 0.4856, 0.8277, 0.6605], ["O", 0.7212, 0.064, 0.1089]]}, "structure_after_r2scan": {"lattice_angstrom": [[11.679, 0.103, -0.095], [0.103, 11.165, -0.11], [-0.095, -0.11, 11.129]], "sites_fractional": [["P", 0.3312, 0.177, 0.4474], ["O", 0.5273, 0.6101, 0.9564], ["O", 0.2763, 0.1195, 0.3365], ["P", 0.9984, 0.7034, 0.9159], ["O", 0.3017, 0.516, 0.2705], ["O", 0.3154, 0.7816, 0.3101], ["O", 0.7564, 0.8544, 0.6378], ["Tb", 0.8224, 0.1107, 0.3019], ["O", 0.2643, 0.2712, 0.5186], ["O", 0.0911, 0.5483, 0.2553], ["O", 0.7852, 0.3074, 0.2174], ["O", 0.6954, 0.9555, 0.9393], ["O", 0.8521, 0.623, 0.5082], ["O", 0.7043, 0.8046, 0.4211], ["Tb", 0.832, 0.8716, 0.0601], ["P", 0.9282, 0.1746, 0.7364], ["Tb", 0.2673, 0.4524, 0.639], ["O", 0.6568, 0.1685, 0.9298], ["P", 0.5358, 0.5365, 0.6256], ["Tb", 0.0486, 0.386, 0.8538], ["O", 0.5099, 0.6922, 0.2566], ["P", 0.6398, 0.0611, 0.0106], ["Tb", 0.154, 0.7294, 0.5428], ["O", 0.5022, 0.4789, 0.503], ["O", 0.096, 0.1111, 0.1257], ["O", 0.4337, 0.6014, 0.6856], ["O", 0.144, 0.0344, 0.5172], ["Tb", 0.6153, 0.2903, 0.5159], ["O", 0.2913, 0.8673, 0.5673], ["O", 0.7297, 0.5602, 0.8726], ["O", 0.8095, 0.6511, 0.2583], ["O", 0.6721, 0.2186, 0.6828], ["Tb", 0.8304, 0.5446, 0.0944], ["P", 0.251, 0.9962, 0.5896], ["O", 0.0833, 0.8032, 0.361], ["Tb", 0.6516, 0.615, 0.3835], ["O", 0.8409, 0.4725, 0.6626], ["O", 0.3, 0.6471, 0.0579], ["Tb", 0.1031, 0.0014, 0.3143], ["P", 0.8501, 0.4831, 0.5256], ["O", 0.9027, 0.7897, 0.8652], ["P", 0.6421, 0.6599, 0.9195], ["Tb", 0.5245, 0.1014, 0.261], ["Tb", 0.3736, 0.0175, 0.879], ["Tb", 0.3045, 0.6601, 0.8619], ["O", 0.1044, 0.3807, 0.6674], ["Tb", 0.4404, 0.5425, 0.1327], ["O", 0.5128, 0.0436, 0.0398], ["O", 0.7091, 0.7118, 0.0303], ["Tb", 0.8108, 0.6747, 0.712], ["Tb", 0.18, 0.7121, 0.1879], ["P", 0.1047, 0.9979, 0.0465], ["Tb", 0.6793, 0.0377, 0.7413], ["O", 0.695, 0.3975, 0.0369], ["O", 0.6325, 0.7467, 0.8151], ["O", 0.2699, 0.4344, 0.8487], ["O", 0.5034, 0.9951, 0.7504], ["O", 0.3825, 0.381, 0.0362], ["O", 0.4845, 0.9149, 0.2996], ["O", 0.3386, 0.2203, 0.8814], ["O", 0.0199, 0.8137, 0.6391], ["O", 0.7369, 0.4388, 0.4652], ["O", 0.372, 0.825, 0.8203], ["O", 0.5752, 0.4317, 0.7034], ["O", 0.8798, 0.278, 0.8185], ["O", 0.1874, 0.0028, 0.9446], ["O", 0.2071, 0.6236, 0.6945], ["Tb", 0.8974, 0.7819, 0.3689], ["O", 0.1769, 0.3182, 0.0022], ["O", 0.9816, 0.5834, 0.8509], ["O", 0.3548, 0.0732, 0.5436], ["O", 0.8234, 0.9746, 0.4628], ["O", 0.1446, 0.9021, 0.1368], ["O", 0.6282, 0.4727, 0.2293], ["O", 0.4497, 0.2205, 0.4179], ["O", 0.9045, 0.9325, 0.2358], ["O", 0.9983, 0.1724, 0.333], ["O", 0.5715, 0.2674, 0.1665], ["O", 0.054, 0.1625, 0.7757], ["O", 0.6614, 0.158, 0.3785], ["O", 0.9606, 0.4117, 0.0428], ["O", 0.1154, 0.758, 0.899], ["P", 0.1887, 0.4877, 0.3295], ["Tb", 0.0627, 0.2694, 0.5077], ["O", 0.9865, 0.9705, 0.9903], ["O", 0.1611, 0.3536, 0.3266], ["O", 0.6146, 0.9796, 0.5428], ["O", 0.4784, 0.7569, 0.4629], ["P", 0.4447, 0.7907, 0.3339], ["O", 0.9129, 0.2017, 0.6037], ["Tb", 0.0543, 0.3034, 0.1666], ["P", 0.2973, 0.3341, 0.944], ["Tb", 0.048, 0.9418, 0.784], ["P", 0.6698, 0.3532, 0.1656], ["O", 0.9709, 0.697, 0.0529], ["O", 0.2329, 0.0189, 0.7216], ["O", 0.876, 0.0523, 0.7645], ["O", 0.6302, 0.6289, 0.6045], ["P", 0.7215, 0.9069, 0.5132], ["O", 0.1919, 0.5346, 0.4609], ["O", 0.9499, 0.423, 0.4638], ["Tb", 0.7, 0.3483, 0.834], ["Tb", 0.4872, 0.8163, 0.6664], ["O", 0.7056, 0.0559, 0.1345]]}, "run_times": ["r²SCAN and HSE06 on the channel's crystal in our DFT code (8 atoms): 55 s on 16 vCPUs (Intel Xeon).", "melt, quench and vibrations of the glass with PET-MAD, 6 runs (104 atoms): 1,727 to 1,852 s each on 4 vCPUs (AMD EPYC).", "r²SCAN relaxation of the glass in our DFT code, 6 runs (104 atoms): 229 to 888 s each on 16 vCPUs (AMD EPYC, Intel Xeon).", "levels of the glass in our DFT code, once with HSE06 and twice with dielectric-dependent PBE0, 6 runs (104 atoms): 313 to 579 s each on 16 vCPUs (Intel Xeon).", "melt and quench of the insulator on the channel with PET-MAD, 10 runs (237 atoms): 518 to 1,222 s each on 16 vCPUs (AMD EPYC, Intel Xeon).", "r²SCAN relaxation of the stack in our DFT code, 10 runs (237 atoms): 330 to 985 s each on 16 vCPUs (AMD EPYC, Intel Xeon)."]}